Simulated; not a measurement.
{"formula": "Hf3AuC", "space_group": "Pm-3m", "property": "optical response and colour of a metal", "method": {"name": "r²SCAN", "program": "dft", "known_error": "In our tests on 21 metals, its reflectance near 633 nm missed the measured one by 4 percentage points in the median, but by 19 to 28 in copper, TiN and AuAl₂, and in an earlier test by 38 in VN."}, "notes": ["The spectrum is that of independent particles, without local fields or spin–orbit coupling. The free electrons' damping isn't calculated, but taken as 0.1 eV. The transitions between bands are smeared by 0.1 eV, and their lifetimes, which would smooth peaks and dips, are left out.", "A reflectance is a flat surface's at normal incidence, and the colour is that of its mirror reflection in daylight. They and ε are means over polarisations. The film is free-standing and has that mean ε, and the sunlight is AM1.5G. The sphere is far smaller than the wavelength, and a value for a range is a mean over photon energy. The dip is the lowest clear local minimum from 390 to 750 nm, and its place is only rough.", "r²SCAN puts the filled d bands of Au too high, so any transitions from them begin too low, in a true metal by some tenths of an eV.", "The lowest plasmon is taken as the first energy at which ε₁ rises through zero with an ε₂ under 2, or under 5 if that zero is sharp. The strongest peak of energy loss can lie far higher. Over 8 eV ε₁ often grazes zero, so the plasmon can be many eV wide, and another zero could have counted. Its energy hasn't been tested against measurement."], "caution": "The crystal's structure or ground state is in some doubt; see the notes after the results.", "values": {"unscreened_plasma_energy_of_free_electrons_eV": 3.28, "lowest_plasmon_eV": 10.05, "interband_onset_eV": null, "reflectance_percent": {"450 nm": 53, "550 nm": 45, "633 nm": 41, "650 nm": 41}, "permittivity_at_633_nm": {"ε1": 11, "ε2": 13}, "dip_in_reflectance": {"wavelength_nm": 610, "reflectance_percent": 40}, "interband_ε2": {"0.5 eV": 7.5, "0.75 eV": 4.5, "1 eV": 10, "1.25 eV": 13, "1.5 eV": 17, "2 eV": 12, "3 eV": 18, "5 eV": 10}, "colour_CIELAB": {"L*": 73, "a*": -3, "b*": -9, "C*": 10}, "sunlight_absorbed_by_an_opaque_piece_percent": 54, "daylight_through_a_10_nm_film_percent": 26, "absorption_of_a_small_sphere_in_water_um2_per_um3": {"400 to 700 nm": 9.6, "700 to 1350 nm": 4.1}, "mean_interband_ε2_from_800_to_2500_nm": 10}, "structure": {"cell": {"a": 4.439}, "sites": [["Hf", "3c", 0, 0.5, 0.5], ["Au", "1a", 0, 0, 0], ["C", "1b", 0.5, 0.5, 0.5]], "relaxed_in": "r²SCAN", "starting_structure": "a calculated one from the Open Quantum Materials Database"}, "ground_state": {"method": "r²SCAN", "program": "dft", "energy_above_hull_meV_per_atom": 105, "magnetic_order": "none"}, "notes_on_the_results": {"notes": ["The mean ε₁ first rises through zero at 0.69 eV, but with an ε₂ of 7.5 that is too damped to count as a plasmon. The lowest zero that is sharp, or has little loss, is the plasmon at 10.05 eV.", "Up to 8 eV, the mean ε₂ of the transitions between bands has 5 peaks, of which the lowest in energy and the most prominent are 18 at 1.6 eV, 28 at 2.6 eV, 12 at 4.8 eV and 14 at 6.9 eV. It is already over 1 at 0.3 eV, the lowest energy that is looked at, so no onset is given. A clear window, in which it stays under 1 just above the plasmon, is looked for only where the plasmon lies under 5 eV.", "Between 0.5 and 5 eV, a small sphere of it in water absorbs with its most prominent peak at 3.94 eV, where its cross-section for each volume is 53 μm² per μm³ and ε is −0.34 + 6.4i. The sphere's plasmon needs ε₁ near −3.5 and a small ε₂.", "The remaining notes are on the crystal's structure and ground state.", "The crystal lies 105 meV per atom above another structure of this formula, one from OQMD in space group Cmcm."]}, "run_times": {"this_property": ["r²SCAN single point with independent-particle optics (5 atoms, 686 k-points, 94 bands, k·p interpolation between the k-points): 16 s on 4 vCPUs (AMD EPYC)."]}}